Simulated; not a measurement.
{"formula": "Ag2TiSiO5", "space_group": "P4/nmm", "property": "effective masses", "method": {"name": "r²SCAN without spin–orbit coupling or phonons, as the bare bands' conductivity masses, averaged over each edge's carriers at 300 K", "program": "The DFT code and BoltzTraP2 26.3.1", "known_error": "In our tests against HSE06 with spin–orbit coupling, r²SCAN's mean masses were 8% off for the electrons of 12 semiconductors and 13% off for the holes of nine, which were mostly too light."}, "notes": ["A carrier's mass is the harmonic mean over directions.", "The distance to the next band is the least at one k-point, among the states within 0.1 eV of the edge.", "The remaining notes are on the crystal's structure and ground state.", "r²SCAN puts Cu's and Ag's filled d levels too high, so such a compound's gap is typically 0.8 to 1.5 eV too narrow, and can close."], "structure": {"origin_choice": 2, "cell": {"a": 6.473, "c": 5.462}, "sites": [["Ag", "4d", 0, 0, 0], ["Ti", "2c", 0.25, 0.25, 0.437], ["Si", "2b", 0.75, 0.25, 0.5], ["O", "2c", 0.25, 0.25, 0.7475], ["O", "8i", 0.25, 0.5427, 0.3303]], "relaxed_in": "r²SCAN", "starting_structure": "a calculated one from the Alexandria database"}, "values": {"electron_mass_mₑ": 0.56, "electron_masses_by_direction_mₑ": {"in the ab plane": 0.57, "along c": 0.54}, "electron_density_of_states_mass_mₑ": 0.55, "effective_density_of_conduction_states_at_300_K_per_cm3": 1e+19, "conduction_bottom_at": "Γ", "distance_to_the_next_conduction_band_eV": 0.86, "hole_mass_mₑ": 1.3, "hole_masses_by_direction_mₑ": {"in the ab plane": 1.4, "along c": 1.2}, "hole_density_of_states_mass_mₑ": 1.3, "effective_density_of_valence_states_at_300_K_per_cm3": 3.7e+19, "valence_top_at": "Γ", "distance_to_the_next_valence_band_eV": 0.37}, "ground_state": {"method": "r²SCAN", "program": "dft", "energy_above_hull_meV_per_atom": 37, "magnetic_order": "none"}, "run_times": {"this_property": ["r²SCAN single point with band energies (18 atoms, 48 k-points, bands at 36 k-points): 15 s on 4 vCPUs (AMD EPYC).", "r²SCAN single point with band energies, 4 runs (18 atoms, 48 k-points): from 10 s (bands at 66 k-points) to 17 s (bands at 320 k-points) on 16 vCPUs (AMD EPYC), summing to 54 s.", "BoltzTraP2, band interpolation and Boltzmann transport (18 atoms, 4 bands, 250 irreducible k-points): 5 s on 4 vCPUs (AMD EPYC).", "Together these used 16 vCPU-minutes."]}}